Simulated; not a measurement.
{"material": "AuGa₂ on SiGe(001)", "family": "metallic compounds on silicon and germanium", "design": {"semiconductor": "SiGe", "face": "(001)", "contact": "AuGa2"}, "name": "AuGa₂ on SiGe(001)", "semiconductor": "SiGe", "semiconductor_face": "(001)", "contact": "AuGa2", "contact_structure": "fluorite type", "contact_space_group": "Fm-3m", "spin": "none, so any magnetic order is left out", "terminating_element": null, "segregated_element": null, "method": "Periodic cells of alternating semiconductor and contact, each with two interfaces and its own orientation of the contact, which takes the strain. The learned potential PET-MAD chose each cell's endings and arrangement. Our DFT code then relaxed all but the semiconductor's middle in r²SCAN (PAW, 480 eV). A barrier joins r²SCAN's Fermi level to the bulk's HSE06 band edges through the electrostatic potential in that middle, with spin–orbit coupling in the valence edge. It and the interface energy are means of the cell's two interfaces. The interface energy is against the bulk semiconductor and the strained contact, whose strain energy is the learned potential's, at the chemical potentials given, which are in the middle of any range that is left free, and against the pure element for any added atoms. That with no reservoir has each cell at the potentials that favour it least, of those that the two crystals allow. A relaxation has settled once its forces are under 0.12 eV/Å and the next step promises under 0.03 eV, or once they are under 0.35 eV/Å and two steps have gained under 0.03 eV.", "check_against_measurements": {"summary": "This method failed its comparison with measurements on such contacts. Against published barriers of 12 compound contacts on Si and Ge, half of them sputtered nitrides and most with one reading, it was 0.30 eV off (root mean square). The difference between two contacts was 0.36 eV off, which is worse than the 0.26 eV of predicting none, and had the right sign in only 7 of 18 pairs that differ by 0.2 eV or more. Three of the nitrides, including the worst miss, had an amorphous layer at the interface, which the calculation lacks, but it fails without them too. SiGe and interface energies are unchecked. So these values are this method's, and aren't known to be a real contact's.", "properties": {}}, "notes": ["with one cell, the barrier is that of the arrangement found, and another search could give a different one", "every interface is clean and at 0 K; the search lets the outer 3 to 4 Å of each crystal mix, which for a reactive metal can take up most or all of the contact, as that may be only 11 Å thick", "the search is short and can miss the lowest arrangement, and the barriers have no image lowering or band bending", "the k-mesh is shifted to leave out the zone's centre, so states at a band's very edge aren't sampled; a negative barrier means that the Fermi level lies in the band, and its size is rough", "VASP supplied the band edges' small steps from the k-mesh to the true extrema, and the spin–orbit shift", "SiGe is an ordered crystal, which stands for the alloy with equal parts"], "electron_barrier_eV": 0.8, "hole_barrier_eV": 0.23, "hse06_band_gap_eV": 1.03, "interface_energy_J_per_m2": 0.82, "interface_energy_with_no_reservoir_J_per_m2": 0.82, "values_are": "means over the cells", "cells_without_a_result": 0, "barrier_standard_error_eV": 0.14, "barrier_standard_error_is": "from the 0.14 eV by which such a contact's cells usually scatter", "chemical_potentials_against_the_elements_eV": {"Si": 0.01, "Ge": 0.01, "Au": -0.34, "Ga": -0.17}, "cells": [{"contact_face": "(100)", "contact_strains_percent": [1.6, 1.6], "area_angstrom2": 76.9, "formula": "Au16Ga32Ge51Si45", "electron_barrier_eV": 0.8, "hole_barrier_eV": 0.23, "interface_energy_J_per_m2": 0.82, "k_mesh": [4, 4, 1], "largest_force_eV_per_angstrom": 0.101, "relaxation_settled": true, "thickest_mixed_layer_angstrom": 0.0, "contact_atoms": 48, "contact_atoms_over_3.6_angstrom_from_the_semiconductors": 31, "structure_from_the_learned_potential": {"lattice_angstrom": [[3.921, 7.841, 0.0], [-7.841, 3.921, 0.0], [0.059, -1.539, 39.006]], "species": ["Ga", "Ga", "Ga", "Ga", "Ga", "Ga", "Ga", "Ga", "Au", "Au", "Au", "Au", "Ga", "Ga", "Ga", "Ga", "Ge", "Ge", "Ge", "Ge", "Ge", "Ge", "Si", "Si", "Si", "Si", "Si", "Ge", "Ge", "Ge", "Ge", "Ge", "Si", "Si", "Si", "Si", "Si", "Ge", "Ge", "Ge", "Ge", "Ge", "Si", "Si", "Si", "Si", "Si", "Ge", "Ge", "Ge", "Ge", "Ge", "Si", "Si", "Si", "Si", "Si", "Ge", "Ge", "Ge", "Ge", "Ge", "Si", "Si", "Si", "Si", "Si", "Ge", "Ge", "Ge", "Ge", "Ge", "Si", "Si", "Si", "Si", "Si", "Ge", "Ge", "Ge", "Ge", "Ge", "Si", "Si", "Si", "Si", "Si", "Ge", "Ge", "Ge", "Ge", "Ge", "Si", "Si", "Si", "Si", "Si", "Ge", "Ge", "Ge", "Ge", "Ge", "Si", "Si", "Si", "Si", "Si", "Ge", "Ge", "Ge", "Ge", "Ge", "Ga", "Ga", "Ga", "Ga", "Au", "Au", "Au", "Au", "Ga", "Ga", "Ga", "Ga", "Ga", "Ga", "Ga", "Ga", "Au", "Au", "Au", "Au", "Ga", "Ga", "Ga", "Ga", "Ga", "Ga", "Ga", "Ga", "Au", "Au", "Au", "Au"], "cartesian_positions_angstrom": [[-1.463, 2.123, -17.391], [1.341, 5.828, -17.362], [-3.892, 11.225, -17.446], [-0.156, 8.534, -17.414], [-5.242, 4.219, -17.41], [-2.688, 7.612, -17.387], [-5.588, 7.161, -17.27], [-2.278, 4.745, -17.248], [-4.212, 9.141, -16.083], [0.644, 1.58, -16.109], [-3.679, 2.771, -16.056], [-0.719, 6.426, -16.006], [-1.992, 9.847, -14.821], [-1.547, 1.929, -14.67], [1.521, 5.958, -14.652], [-2.749, 5.8, -14.518], [-5.3, 5.952, -14.479], [-1.956, 7.873, -13.303], [1.962, 7.865, -13.213], [-1.996, 3.869, -13.213], [-5.858, 3.897, -13.206], [1.973, 4.019, -13.186], [-0.017, 7.862, -11.864], [3.922, 7.848, -11.841], [-0.019, 3.93, -11.838], [-3.884, 7.912, -11.835], [-3.92, 3.853, -11.789], [-3.915, 5.893, -10.463], [0.0, 5.901, -10.446], [-0.006, 1.967, -10.433], [-3.9, 9.836, -10.4], [-0.015, 9.764, -10.382], [-5.873, 5.89, -9.055], [-1.964, 5.892, -9.051], [1.958, 5.893, -9.039], [-1.958, 1.953, -9.023], [-1.963, 9.806, -8.994], [-5.882, 7.846, -7.648], [-1.96, 3.929, -7.647], [-5.875, 3.94, -7.632], [1.963, 7.84, -7.627], [-1.966, 7.834, -7.625], [-0.001, 7.84, -6.24], [-3.915, 3.925, -6.244], [-3.929, 7.839, -6.243], [0.004, 0.002, -6.241], [-0.0, 3.922, -6.25], [-3.921, 1.96, -4.852], [-3.921, 5.881, -4.852], [-3.921, 9.802, -4.852], [0.0, 1.96, -4.852], [0.0, 5.881, -4.852], [1.96, 5.881, -3.465], [-1.96, 1.96, -3.465], [-1.96, 5.881, -3.465], [-1.96, 9.802, -3.465], [-5.881, 5.881, -3.465], [1.96, 7.841, -2.079], [-1.96, 3.921, -2.079], [-1.96, 7.841, -2.079], [-5.881, 3.921, -2.079], [1.96, 3.921, -2.079], [-3.921, 7.841, -0.693], [0.0, 0.0, -0.693], [0.0, 3.921, -0.693], [0.0, 7.841, -0.693], [-3.921, 3.921, -0.693], [-3.921, 9.802, 0.693], [0.0, 1.96, 0.693], [0.0, 5.881, 0.693], [-3.921, 1.96, 0.693], [-3.921, 5.881, 0.693], [-1.96, 5.881, 2.079], [-1.96, 9.802, 2.079], [-5.881, 5.881, 2.079], [1.96, 5.881, 2.079], [-1.96, 1.96, 2.079], [-1.96, 7.841, 3.465], [-5.881, 3.921, 3.465], [1.96, 3.921, 3.465], [1.96, 7.841, 3.465], [-1.96, 3.921, 3.465], [0.0, 3.921, 4.852], [0.0, 7.841, 4.852], [-3.921, 3.921, 4.852], [-3.921, 7.841, 4.852], [0.0, 0.0, 4.852], [-0.018, 5.885, 6.238], [-3.912, 1.96, 6.243], [-3.928, 5.88, 6.25], [-3.921, 9.796, 6.239], [0.015, 1.956, 6.247], [1.946, 5.868, 7.613], [-1.944, 1.962, 7.631], [-1.957, 9.776, 7.63], [-1.974, 5.903, 7.647], [-5.876, 5.879, 7.666], [1.918, 7.821, 8.991], [-1.888, 3.936, 9.015], [-5.859, 3.879, 9.02], [-5.875, 7.861, 9.054], [-2.004, 7.848, 9.08], [-3.845, 3.874, 10.367], [3.885, 7.783, 10.364], [-0.021, 7.764, 10.439], [0.041, 3.982, 10.494], [-3.968, 7.94, 10.519], [-0.053, 1.92, 11.678], [-3.945, 5.848, 11.703], [0.018, 9.752, 11.764], [-4.097, 9.923, 11.989], [0.117, 5.892, 12.002], [-5.922, 5.255, 12.995], [-1.978, 1.175, 13.08], [-1.908, 10.282, 13.132], [-2.046, 6.139, 13.159], [1.918, 6.414, 13.765], [-4.042, 4.192, 14.409], [-0.045, 2.401, 14.414], [-2.06, 8.182, 14.684], [1.045, 4.47, 15.44], [-4.129, 9.436, 15.579], [0.131, 7.169, 15.61], [-2.002, 3.361, 15.699], [2.803, 8.17, 15.651], [-5.917, 5.432, 15.814], [-2.982, 6.104, 15.807], [-1.083, 10.17, 15.888], [-2.96, 1.379, 17.216], [-6.948, 3.497, 17.218], [-0.902, 5.259, 17.185], [-4.871, 7.391, 17.153], [-1.917, 3.344, 18.695], [-4.946, 2.429, 18.669], [-5.911, 5.434, 18.719], [-1.002, 0.535, 18.743], [-0.035, 7.27, 18.644], [-2.898, 6.34, 18.632], [-3.932, 9.323, 18.631], [1.01, 4.337, 18.672], [1.936, 6.343, 20.108], [-1.985, 8.301, 20.126], [0.019, 2.446, 20.346], [-3.902, 4.385, 20.043]]}, "structure_relaxed_in_r2scan": {"lattice_angstrom": [[3.921, 7.841, 0.0], [-7.841, 3.921, 0.0], [0.066, -1.542, 39.039]], "species": ["Ga", "Ga", "Ga", "Ga", "Ga", "Ga", "Ga", "Ga", "Au", "Au", "Au", "Au", "Ga", "Ga", "Ga", "Ga", "Ge", "Ge", "Ge", "Ge", "Ge", "Ge", "Si", "Si", "Si", "Si", "Si", "Ge", "Ge", "Ge", "Ge", "Ge", "Si", "Si", "Si", "Si", "Si", "Ge", "Ge", "Ge", "Ge", "Ge", "Si", "Si", "Si", "Si", "Si", "Ge", "Ge", "Ge", "Ge", "Ge", "Si", "Si", "Si", "Si", "Si", "Ge", "Ge", "Ge", "Ge", "Ge", "Si", "Si", "Si", "Si", "Si", "Ge", "Ge", "Ge", "Ge", "Ge", "Si", "Si", "Si", "Si", "Si", "Ge", "Ge", "Ge", "Ge", "Ge", "Si", "Si", "Si", "Si", "Si", "Ge", "Ge", "Ge", "Ge", "Ge", "Si", "Si", "Si", "Si", "Si", "Ge", "Ge", "Ge", "Ge", "Ge", "Si", "Si", "Si", "Si", "Si", "Ge", "Ge", "Ge", "Ge", "Ge", "Ga", "Ga", "Ga", "Ga", "Au", "Au", "Au", "Au", "Ga", "Ga", "Ga", "Ga", "Ga", "Ga", "Ga", "Ga", "Au", "Au", "Au", "Au", "Ga", "Ga", "Ga", "Ga", "Ga", "Ga", "Ga", "Ga", "Au", "Au", "Au", "Au"], "cartesian_positions_angstrom": [[-1.466, 2.14, -17.373], [1.299, 5.795, -17.352], [-3.867, 11.258, -17.428], [-0.182, 8.502, -17.38], [-5.25, 4.241, -17.385], [-2.695, 7.61, -17.36], [-5.58, 7.169, -17.28], [-2.305, 4.748, -17.273], [-4.217, 9.178, -16.095], [0.64, 1.656, -16.073], [-3.694, 2.749, -16.071], [-0.734, 6.364, -15.958], [-1.994, 9.824, -14.843], [-1.563, 1.959, -14.681], [1.525, 5.956, -14.662], [-2.775, 5.788, -14.526], [-5.277, 5.927, -14.461], [-1.944, 7.876, -13.27], [1.968, 7.876, -13.206], [-1.977, 3.889, -13.171], [-5.847, 3.874, -13.188], [1.97, 3.997, -13.177], [-0.007, 7.858, -11.837], [3.929, 7.843, -11.83], [-0.004, 3.93, -11.81], [-3.89, 7.902, -11.817], [-3.914, 3.84, -11.762], [-3.916, 5.886, -10.453], [0.008, 5.901, -10.423], [0.0, 1.956, -10.418], [-3.895, 9.829, -10.387], [-0.011, 9.762, -10.355], [-5.871, 5.884, -9.042], [-1.962, 5.889, -9.042], [1.965, 5.89, -9.027], [-1.95, 1.946, -9.012], [-1.961, 9.802, -8.981], [-5.877, 7.842, -7.642], [-1.959, 3.925, -7.643], [-5.873, 3.934, -7.624], [1.967, 7.836, -7.617], [-1.966, 7.832, -7.62], [-0.001, 7.84, -6.238], [-3.914, 3.925, -6.241], [-3.925, 7.838, -6.238], [0.007, 0.001, -6.236], [0.002, 3.922, -6.25], [-3.921, 1.96, -4.852], [-3.921, 5.881, -4.852], [-3.921, 9.802, -4.852], [0.0, 1.96, -4.852], [0.0, 5.881, -4.852], [1.96, 5.881, -3.465], [-1.96, 1.96, -3.465], [-1.96, 5.881, -3.465], [-1.96, 9.802, -3.465], [-5.881, 5.881, -3.465], [1.96, 7.841, -2.079], [-1.96, 3.921, -2.079], [-1.96, 7.841, -2.079], [-5.881, 3.921, -2.079], [1.96, 3.921, -2.079], [-3.921, 7.841, -0.693], [0.0, 0.0, -0.693], [0.0, 3.921, -0.693], [0.0, 7.841, -0.693], [-3.921, 3.921, -0.693], [-3.921, 9.802, 0.693], [0.0, 1.96, 0.693], [0.0, 5.881, 0.693], [-3.921, 1.96, 0.693], [-3.921, 5.881, 0.693], [-1.96, 5.881, 2.079], [-1.96, 9.802, 2.079], [-5.881, 5.881, 2.079], [1.96, 5.881, 2.079], [-1.96, 1.96, 2.079], [-1.96, 7.841, 3.465], [-5.881, 3.921, 3.465], [1.96, 3.921, 3.465], [1.96, 7.841, 3.465], [-1.96, 3.921, 3.465], [0.0, 3.921, 4.852], [0.0, 7.841, 4.852], [-3.921, 3.921, 4.852], [-3.921, 7.841, 4.852], [0.0, 0.0, 4.852], [-0.016, 5.888, 6.236], [-3.919, 1.961, 6.241], [-3.933, 5.879, 6.241], [-3.92, 9.799, 6.235], [0.01, 1.956, 6.241], [1.952, 5.879, 7.606], [-1.95, 1.964, 7.622], [-1.963, 9.786, 7.63], [-1.98, 5.904, 7.63], [-5.881, 5.87, 7.652], [1.924, 7.831, 8.986], [-1.907, 3.94, 8.99], [-5.867, 3.888, 9.02], [-5.883, 7.858, 9.016], [-2.013, 7.846, 9.059], [-3.849, 3.883, 10.361], [3.884, 7.802, 10.374], [-0.033, 7.776, 10.406], [0.034, 4.0, 10.444], [-3.988, 7.934, 10.488], [-0.065, 1.971, 11.669], [-3.981, 5.855, 11.703], [0.015, 9.748, 11.738], [-4.108, 9.898, 11.95], [0.09, 5.902, 11.95], [-5.937, 5.097, 12.995], [-2.002, 1.176, 13.103], [-1.92, 10.323, 13.125], [-2.047, 6.075, 13.185], [1.884, 6.407, 13.725], [-3.908, 4.309, 14.438], [-0.018, 2.393, 14.346], [-2.044, 8.222, 14.623], [1.028, 4.464, 15.467], [-4.166, 9.413, 15.531], [0.131, 7.173, 15.614], [-1.912, 3.358, 15.747], [2.802, 8.146, 15.612], [-5.923, 5.453, 15.82], [-2.923, 6.185, 15.885], [-1.009, 10.254, 15.844], [-2.957, 1.366, 17.214], [-6.951, 3.457, 17.175], [-0.881, 5.275, 17.237], [-4.878, 7.409, 17.178], [-1.911, 3.342, 18.709], [-4.95, 2.422, 18.661], [-5.918, 5.403, 18.702], [-1.01, 0.475, 18.74], [-0.004, 7.278, 18.697], [-2.898, 6.358, 18.667], [-3.934, 9.33, 18.662], [1.017, 4.34, 18.709], [1.94, 6.333, 20.201], [-1.971, 8.313, 20.146], [0.014, 2.408, 20.324], [-3.913, 4.389, 20.044]]}}], "run_times": ["structure search with the learned potential PET-MAD (144 atoms): 466 s on 16 vCPUs (Intel Xeon).", "r²SCAN relaxation in our DFT code (144 atoms): 119 s on 16 vCPUs (AMD EPYC).", "r²SCAN single point in our DFT code (144 atoms): 1,019 s on 16 vCPUs (AMD EPYC)."]}